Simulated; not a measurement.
{"formula": "NiInO3", "space_group": "R3c", "property": "phonon spectrum", "method": {"name": "harmonic phonons by finite displacements in r²SCAN+U", "program": "Our DFT code for the forces and phonopy 4.13 for the interpolation, with our own scripts for the force constants and sums", "known_error": "In our tests of r²SCAN, 11 of 136 crystals with a measured structure had an imaginary mode, and in 7 crystals whose lowest mode was at 20i to 73i cm⁻¹, VASP's lay within 9 cm⁻¹ of it."}, "notes": ["The force constants are from frozen waves at 4 distinct wavevectors, on a superlattice that is at least 10 Å across.", "The electrons are smeared by 0.15 eV, which weakens any anomaly that comes from the Fermi surface.", "The zone's boundary is listed only where a wave doubles the cell.", "r²SCAN can invent an imaginary mode in a magnetic metal: in our test it gave a stable ferromagnet (hcp Co) a large one, in two programs.", "The k-points can move a metal's low modes far: in our tests a denser mesh raised one by half in one metal, and made a large imaginary one real in another.", "The spectrum is that of this magnetic state, and weak moments that the real metal lacks could hide an instability.", "The dispersion's lines are in the reciprocal axes of the conventional cell, and run from Γ up to the wave that doubles the primitive cell. A point with * is interpolated, which is least sure for the lowest branches, and can make a real mode imaginary.", "A negative frequency is an imaginary one.", "Wavevectors q are in the reciprocal axes of the conventional cell.", "The remaining notes are on the crystal's structure and ground state.", "r²SCAN+U can choose the wrong magnetic order, or give one to a crystal that really has none."], "caution": "Some of these results are doubtful; see the notes after them.", "values": {"has_imaginary_modes": true, "most_imaginary_frequency_cm-1": -243, "most_imaginary_at": "Γ", "highest_frequency_cm-1": 600, "optical_frequencies_at_gamma_cm-1": [-243, 165, 179, 179, 189, 226, 226, 288, 288, 295, 295, 320, 320, 345, 350, 350, 362, 412, 489, 491, 491, 512, 512, 524, 579, 595, 595], "frequencies_at_zone_boundary_cm-1": {"q = (0, 1/2, 1)": [-48, 90, 114, 119, 132, 163, 179, 203, 211, 244, 256, 270, 283, 316, 320, 334, 344, 348, 377, 383, 395, 485, 499, 504, 513, 535, 545, 552, 576, 594], "q = (1/2, 0, 1/2)": [100, 100, 117, 117, 148, 148, 233, 233, 248, 248, 261, 261, 303, 303, 359, 359, 393, 393, 432, 432, 443, 443, 471, 471, 512, 512, 541, 541, 597, 597], "q = (0, 0, 3/2)": [115, 115, 115, 115, 125, 125, 240, 240, 255, 255, 255, 255, 341, 341, 341, 341, 388, 388, 440, 440, 440, 440, 459, 459, 552, 552, 552, 552, 554, 554]}, "dispersion_cm-1": {"(ζ, 0, 0)": {"ζ = 0": [-243, 0, 0, 0, 165, 179, 179, 189, 226, 226, 288, 288, 295, 295, 320, 320, 345, 350, 350, 362, 412, 489, 491, 491, 512, 512, 524, 579, 595, 595], "ζ = 3/4*": [88, 92, 113, 134, 139, 150, 209, 225, 229, 254, 259, 279, 306, 321, 325, 354, 360, 389, 397, 428, 434, 442, 444, 506, 525, 528, 541, 551, 583, 593], "ζ = 3/2": [-48, 90, 114, 119, 132, 163, 179, 203, 211, 244, 256, 270, 283, 316, 320, 334, 344, 348, 377, 383, 395, 485, 499, 504, 513, 535, 545, 552, 576, 594]}, "(ζ, ζ, 0)": {"ζ = 0": [-243, 0, 0, 0, 165, 179, 179, 189, 226, 226, 288, 288, 295, 295, 320, 320, 345, 350, 350, 362, 412, 489, 491, 491, 512, 512, 524, 579, 595, 595], "ζ = 1/3*": [96, 104, 115, 122, 138, 144, 203, 218, 243, 255, 257, 278, 292, 308, 335, 343, 370, 384, 391, 396, 404, 459, 492, 503, 509, 520, 539, 554, 591, 595], "ζ = 1/2": [-48, 90, 114, 119, 132, 163, 179, 203, 211, 244, 256, 270, 283, 316, 320, 334, 344, 348, 377, 383, 395, 485, 499, 504, 513, 535, 545, 552, 576, 594]}, "(0, 0, ζ)": {"ζ = 0": [-243, 0, 0, 0, 165, 179, 179, 189, 226, 226, 288, 288, 295, 295, 320, 320, 345, 350, 350, 362, 412, 489, 491, 491, 512, 512, 524, 579, 595, 595], "ζ = 3/4*": [53, 59, 59, 92, 159, 159, 187, 204, 233, 233, 277, 277, 308, 308, 351, 351, 351, 369, 371, 371, 408, 482, 482, 505, 521, 521, 527, 574, 584, 584], "ζ = 3/2": [115, 115, 115, 115, 125, 125, 240, 240, 255, 255, 255, 255, 341, 341, 341, 341, 388, 388, 440, 440, 440, 440, 459, 459, 552, 552, 552, 552, 554, 554]}}, "density_of_states": {"bin_width_cm-1": 40, "percent_of_modes": [0, 2, 8, 9, 2, 9, 8, 8, 8, 11, 5, 4, 10, 8, 8, 0], "percent_imaginary": 0.5}, "mean_frequency_cm-1": null, "zero_point_energy_meV_per_atom": null, "vibrational_entropy_J_per_K_mol_atoms": null, "isochoric_heat_capacity_J_per_K_mol_atoms": null}, "structure": {"cell": {"a": 5.219, "c": 13.526}, "sites": [["Ni", "6a", 0, 0, 0], ["In", "6a", 0, 0, 0.2146], ["O", "18b", 0.0163, 0.3946, 0.2601]], "relaxed_in": "r²SCAN+U (U = 2.4 eV on Ni)", "starting_structure": "a calculated one from the Alexandria database"}, "ground_state": {"method": "r²SCAN+U", "program": "our DFT code", "energy_above_hull_meV_per_atom": 83, "magnetic_order": "ferromagnetic"}, "notes_on_the_results": {"notes": ["The imaginary modes weren't calculated again with more k-points, although too few can make one where the bands are steep.", "There are imaginary modes at 2 of the 4 wavevectors that were calculated. The lowest calculated mode is 243i cm⁻¹ at Γ. It has 83% of its kinetic energy on O and 15% on Ni. O moves furthest. So the crystal, as calculated, would distort at 0 K, unless zero-point motion prevents it. Heat can make such a structure stable, which harmonic phonons can't show.", "The sums over the modes don't count as values, since they need every mode to be real. With every imaginary mode, which is 0.5% of all, taken as a real one of the same size, the sums over the zone give a mean frequency of 337 cm⁻¹, a zero-point energy of 62.7 meV per atom, and at 298 K an entropy of 19.3 and a heat capacity of 19.6 J/(K·mol of atoms).", "It's calculated as a metal, without LO–TO splitting, so if the real crystal has a gap, the top of each band of modes may be too low.", "The forces are those of its calculated ferromagnetic order at 0 K.", "The remaining notes are on the crystal's structure and ground state.", "The Ni ions lie on a symmetry axis and, by a rough count from the net moment, may have their d level partly filled, and no run started from a Jahn–Teller distortion that alternates from ion to ion. So r²SCAN+U could have missed a gap that needs such a distortion, or an order of the orbitals or charges.", "The crystal comes out as a metal with its U, which suits insulators: a U favours moments, and an order of charges or orbitals that would open a gap can be missed."]}, "run_times": {"this_property": ["Our DFT code, r²SCAN+U single point, 46 runs (spin-polarised): from 25 s (10 atoms, 784 k-points) to 2.4 min (20 atoms, 392 k-points) on 16 vCPUs (AMD EPYC), summing to 67 min.", "phonopy, phonon spectrum and thermal properties from given force constants (10 atoms): 2 s on 4 vCPUs (Intel Xeon).", "phonopy, phonon density of states from given force constants (10 atoms): 2 s on 4 vCPUs (Intel Xeon).", "phonopy, phonon dispersion from given force constants (10 atoms): 1 s on 4 vCPUs (Intel Xeon).", "Together these used 18 vCPU-hours."]}}